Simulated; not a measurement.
{"formula": "Ta3WB4", "space_group": "Pm", "property": "optical response and colour of a metal", "method": {"name": "r²SCAN", "program": "dft", "known_error": "In our tests on 21 metals, its reflectance near 633 nm missed the measured one by 4 percentage points in the median, but by 19 to 28 in copper, TiN and AuAl₂, and in an earlier test by 38 in VN."}, "notes": ["The spectrum is that of independent particles, without local fields or spin–orbit coupling. The free electrons' damping isn't calculated, but taken as 0.1 eV. The transitions between bands are smeared by 0.1 eV, and their lifetimes, which would smooth peaks and dips, are left out.", "A reflectance is a flat surface's at normal incidence, and the colour is that of its mirror reflection in daylight. They and ε are means over polarisations. The film is free-standing and has that mean ε, and the sunlight is AM1.5G. The sphere is far smaller than the wavelength, and a value for a range is a mean over photon energy.", "The lowest plasmon is taken as the first energy at which ε₁ rises through zero with an ε₂ under 2, or under 5 if that zero is sharp."], "values": {"unscreened_plasma_energy_of_free_electrons_eV": 5.24, "least_unscreened_plasma_energy_over_polarisations_eV": 4.57, "polarisation_of_plasmon_and_onset": "in the direction in which the crystal conducts best", "lowest_plasmon_eV": null, "interband_onset_eV": null, "reflectance_percent": {"450 nm": 47, "550 nm": 51, "633 nm": 53, "650 nm": 54}, "permittivity_at_633_nm": {"ε1": 1.3, "ε2": 20}, "interband_ε2": {"0.5 eV": 48, "0.75 eV": 41, "1 eV": 33, "1.25 eV": 29, "1.5 eV": 23, "2 eV": 19, "3 eV": 15, "5 eV": 12}, "colour_CIELAB": {"L*": 77, "a*": 0, "b*": 4, "C*": 4}, "sunlight_absorbed_by_an_opaque_piece_percent": 42, "daylight_through_a_10_nm_film_percent": 24, "width_of_hyperbolic_range_eV": 0.0, "absorption_of_a_small_sphere_in_water_um2_per_um3": {"400 to 700 nm": 14, "700 to 1350 nm": 5.3}, "mean_interband_ε2_from_800_to_2500_nm": 34}, "structure": {"cell": {"a": 4.615, "b": 3.151, "c": 6.049, "beta": 90.4}, "sites": [["Ta", "1a", 0, 0, 0], ["Ta", "1a", 0.2552, 0, 0.4972], ["Ta", "1b", 0.499, 0.5, 0.8481], ["W", "1b", 0.7551, 0.5, 0.3483], ["B", "1a", 0.485, 0, 0.1413], ["B", "1a", 0.7725, 0, 0.6366], ["B", "1b", 0.2765, 0.5, 0.2078], ["B", "1b", 0.9814, 0.5, 0.7048]], "relaxed_in": "r²SCAN", "starting_structure": "a guess, made by putting other elements into another crystal's structure, and relaxing or resizing it with learned potentials"}, "ground_state": {"method": "r²SCAN", "program": "dft", "energy_above_hull_meV_per_atom": 0, "magnetic_order": "none"}, "notes_on_the_results": {"notes": ["The free electrons' plasma energy is 5.24 eV (6.0 along a, 5.0 along c and 4.6 along b). The plasmon is given for light polarised in the direction in which the crystal conducts best. That polarisation's ε₁ first rises through zero at 1.92 eV, but with an ε₂ of 17 that is too damped to count as a plasmon. That polarisation has no plasmon up to 24 eV.", "For light polarised in the direction in which the crystal conducts best, the ε₂ of the transitions between bands is already over 1 at 0.3 eV, the lowest energy that is looked at, so no onset is given.", "At 633 nm, by axis, ε is −3.2 + 20i along b, 0.26 + 17i at 14° from a and 6.8 + 23i at 14° from c. Depending on the polarisation, the reflectance runs from 50 to 57%, a contrast of 7 points.", "The absorption of a small sphere of it in water has no strong, clear peak between 0.5 and 5 eV, but rises to 37 μm² per μm³ by 5 eV. The sphere's plasmon needs ε₁ near −3.5 and a small ε₂.", "From 1.46 eV to 2.56 eV, ε₁ is negative for one polarisation and positive for another, and that is the widest of several such stretches. But to count as hyperbolic it has to be larger in size than ε₂ in both, and no such range is 0.05 eV wide. Within that stretch it comes nearest at 1.62 eV, where ε is −5.2 + 19i perpendicular to the bc plane and 5.4 + 20i along c."]}, "run_times": {"this_property": ["r²SCAN single point with independent-particle optics (8 atoms, 700 k-points, 350-point k-mesh for the optics, 84 bands, k·p interpolation between the k-points): 65 s on 4 vCPUs (AMD EPYC)."]}}